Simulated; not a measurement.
{"formula": "Ba2AgAu3Sb4", "space_group": "P-4m2", "property": "Mössbauer parameters", "of": {"nucleus": "197Au"}, "method": {"name": "r²SCAN+rVV10", "program": "dft", "known_error": "Those of linear gold(I) were 11 to 38% too small, and those of square-planar gold(III) up to 1.9 mm/s off, most of all where the measured one is near zero."}, "notes": ["Spin–orbit coupling is left out, which can move the gradients at and beside Au and Sb. In our tests it moved some heavy elements' by next to nothing, and Bi's in Bi₂Se₃ by over half."], "caution": "Some of these results are doubtful; see the notes after them.", "values": {"sites": {"Au1": {"isomer_shift_mm_per_s": null, "quadrupole_splitting_mm_per_s": -0.43, "Vzz_1e21_V_per_m2": -4.07, "asymmetry": 0, "Vzz_axis": "along c"}, "Au2": {"isomer_shift_mm_per_s": null, "quadrupole_splitting_mm_per_s": -0.99, "Vzz_1e21_V_per_m2": -9.33, "asymmetry": 0.01, "Vzz_axis": "along c (towards a neighbouring Sb)"}}}, "structure": {"cell": {"a": 4.862, "c": 11.194}, "sites": [["Ba", "2g", 0, 0.5, 0.243], ["Ag", "1a", 0, 0, 0], ["Au", "1b", 0.5, 0.5, 0], ["Au", "2g", 0, 0.5, 0.6291], ["Sb", "1c", 0.5, 0.5, 0.5], ["Sb", "1d", 0, 0, 0.5], ["Sb", "2g", 0, 0.5, 0.8702]], "relaxed_in": "r²SCAN+rVV10", "starting_structure": "a calculated one from the Alexandria database"}, "ground_state": {"method": "r²SCAN+rVV10", "program": "dft", "energy_above_hull_meV_per_atom": 4, "magnetic_order": "none"}, "notes_on_the_results": {"notes": ["The parameters are for atoms at rest. Velocities are for the γ ray of 77.3 keV. The splitting has the sign of eQVzz, for the ground level's tabulated quadrupole moment Q of +547 mb (Stone, IAEA, INDC(NDS)-0833, 2021). A site's number counts its element's sites in the structure's order.", "At Au1 the isomer shift comes out as +1.34 mm/s.", "At Au2 the isomer shift comes out as +2.21 mm/s.", "At Au2, a coarser mesh of k-points changes the quadrupole splitting by 0.05 mm/s.", "By Löwdin's projections in the DFT code, Au1's d orbitals hold 9.71 electrons, and dxy + dx²−y² − (dxz + dyz)/2 − dz² is +0.02, with z along the axis of Vzz; Au2's d orbitals hold 9.64 electrons, and dxy + dx²−y² − (dxz + dyz)/2 − dz² is −0.01, with z along the axis of Vzz. These counts move charge from anions to cations, so they compare only between sites with like neighbours, and to about 0.03 electron. A positive imbalance makes Vzz more positive, but uneven p orbitals, which aren't counted, often outweigh it.", "The isomer shift is against a source in Pt, from the density at the nucleus by a straight line that is fitted to the measured shifts of 12 sites. It misses those by nearly a fifth of their range, so the shift isn't given as a value."]}, "run_times": {"this_property": ["r²SCAN+rVV10 single point with electric field gradients (10 atoms, 1,440 k-points): 4.1 min on 4 vCPUs (Intel Xeon).", "r²SCAN+rVV10 single point with electric field gradients on a coarser k-mesh as a check (10 atoms, 726 k-points): 3.4 min on 4 vCPUs (Intel Xeon).", "r²SCAN+rVV10 single point (10 atoms, 300 k-points): 61 s on 4 vCPUs (AMD EPYC).", "Together these used 34 vCPU-minutes."]}}